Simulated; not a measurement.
{"material": "amorphous Ge₂As₃Se₅", "defect": "holes trapped by the film itself, singly and as a closed-shell pair", "method": "These results are calculated by density functional theory, in the hybrid HSE06 unless a key names another functional. The film is modelled by 6 periodic cells, with no surface, which were chosen from 10 for a low energy and a wide gap. First a learned NEP potential quenched them from the melt at about 0.5 K/ps under 0.3 GPa, and the learned PET-MAD-S 1.6 annealed those. r²SCAN then aged each by keeping whichever of over 100 local disturbances lowered it, and r²SCAN+rVV10 relaxed it to zero stress. Plain r²SCAN then relaxed its atoms once more. Each site is one cell, with the deepest trap that was found in it at each charge. A pair can lie elsewhere than a single carrier, or switch several bonds, so U needn't be one trap's. A plane-wave PAW code relaxed each charge at fixed volume and spin, first in r²SCAN (500 eV) from distorted starts and from the neighbouring charges' structures, and then in HSE06 (450 eV) from the best of those, at Γ. Spin–orbit coupling and zero-point motion are left out. Charged cells have Kumagai and Oba's correction, and vertical levels that of Gake et al., both in our own code, with the film's dielectric constants from perturbation theory in r²SCAN, at Γ in one to three of its cells.", "known_error": "The cell's size and the search weren't tested for this film. In oxides and nitrides each moved a site's level in HSE06 by about 0.2 eV, which is as large as many of these depths. A pair of carriers is seldom located here, and counts as trapped even where it isn't located.", "check_against_measurements": "Only one quantity was checked in a chalcogenide glass. In As₂Se₃, HSE06's U of a trapped electron or hole averaged −0.39 eV, with a standard deviation of 0.31 over 12 values, against −0.72 for native defects from photoconductivity. That has the right sign, but misses our bar of 0.3 eV, and the measured defects needn't be these.", "definitions": "A level is the Fermi level at which two relaxed charges are equal in energy, whatever barrier lies between them. A vertical level keeps the atoms of its first charge, and has no attraction between electron and hole. Each method's edges are its own highest filled and lowest empty levels of the same cell with nothing added. They can be tail states, and they and the film's own traps can lie on the miscoordinated atoms that a fast quench leaves. U is the level at which a charge gains an electron less that at which it loses one. A carrier counts as spread if under about half of it lies in a sphere of 15 atoms' volume. So small a cell can't hold a shallow, hydrogen-like state. A state with no unpaired electron is spin-restricted. Each method has its own state of each charge, which is the lowest that it found, except that one with a spread carrier has to be 0.7 eV lower to count. Charges that weren't tried can be lower, as the film itself can trap further carriers. A bond is any contact within 0.45 Å of the covalent radii's sum that no third atom bridges at over 80°. An atom's spin or share is that in its Voronoi cell.", "charges_tried": ["+2", "+1", "0"], "site": "4 of 6", "the_host_cells_atoms_by_number_of_bonds_in_r2scan": {"As": {"3": 29, "4": 1}, "Ge": {"3": 2, "4": 18}, "Se": {"2": 49, "3": 1}}, "structure_before_relaxing_made_from_the_r2scan_host": {"lattice_angstrom": [[14.442, -0.408, 0.059], [-0.416, 14.199, -0.184], [0.063, -0.188, 14.085]], "positions_angstrom": {"As1": [10.53, 10.47, 13.0], "As2": [11.55, -0.35, 4.86], "As3": [7.72, 5.37, 1.41], "As4": [6.36, 7.49, 1.35], "As5": [1.17, 8.47, 10.13], "As6": [14.35, 10.76, 1.74], "As7": [12.03, 3.13, 11.62], "As8": [10.77, 9.4, 7.68], "As9": [10.34, 14.39, 15.26], "As10": [4.87, 5.68, 6.9], "As11": [8.09, 10.93, 8.42], "As12": [3.17, 4.18, 10.2], "As13": [-0.21, 7.77, 8.22], "As14": [10.14, 1.52, 11.85], "As15": [10.55, 5.73, 5.78], "As16": [7.34, 5.87, 6.37], "As17": [5.85, 11.92, 8.96], "As18": [4.3, 6.85, 4.83], "As19": [12.01, 13.45, -0.17], "As20": [4.4, 4.94, 3.24], "As21": [4.53, 10.89, 1.23], "As22": [8.38, 2.86, 10.7], "As23": [10.79, 12.32, 6.55], "As24": [9.22, 1.32, 7.48], "As25": [2.39, 11.5, 2.36], "As26": [1.83, 6.61, 4.9], "As27": [9.51, 1.97, 14.19], "As28": [10.71, 1.93, 5.58], "As29": [9.1, 12.55, 10.1], "As30": [14.49, 3.91, 3.59], "Ge31": [5.72, 12.23, 3.02], "Ge32": [13.26, 3.53, 0.59], "Ge33": [1.1, 11.51, 13.59], "Ge34": [13.21, 9.46, 7.55], "Ge35": [1.53, -0.05, 13.3], "Ge36": [3.73, 2.76, 12.95], "Ge37": [2.37, 3.2, 6.1], "Ge38": [1.36, 8.45, 6.47], "Ge39": [10.23, 7.0, 7.9], "Ge40": [3.54, 10.85, 5.49], "Ge41": [3.98, 11.01, 11.87], "Ge42": [10.72, -0.33, 8.55], "Ge43": [11.85, 7.85, 11.13], "Ge44": [2.89, -0.41, 3.74], "Ge45": [12.9, 8.38, 3.97], "Ge46": [13.8, 1.08, 7.34], "Ge47": [6.38, 5.3, 12.18], "Ge48": [8.43, 13.09, 0.65], "Ge49": [0.74, 10.94, 10.26], "Ge50": [9.54, 7.36, 4.24], "Se51": [2.38, 4.65, 12.42], "Se52": [14.38, -0.25, 1.3], "Se53": [2.39, 12.82, 5.83], "Se54": [12.57, 2.73, 2.7], "Se55": [4.2, 6.43, 1.38], "Se56": [2.66, 12.38, 10.44], "Se57": [10.78, 9.42, 4.19], "Se58": [11.72, 4.65, 13.54], "Se59": [3.1, 1.48, 0.56], "Se60": [11.19, 9.86, 9.98], "Se61": [7.34, 7.84, 4.91], "Se62": [9.76, 3.29, 8.74], "Se63": [3.28, 9.45, 7.42], "Se64": [8.2, 10.96, 13.33], "Se65": [13.85, -0.42, 5.51], "Se66": [2.82, 9.54, 3.61], "Se67": [6.75, 4.34, 3.35], "Se68": [4.88, 12.39, 13.63], "Se69": [11.44, 11.36, 1.04], "Se70": [1.72, 2.55, 3.93], "Se71": [10.56, 8.05, 13.14], "Se72": [8.68, 5.03, 11.69], "Se73": [1.42, 5.22, 6.85], "Se74": [13.7, 11.01, 12.09], "Se75": [0.75, 5.06, 1.32], "Se76": [5.91, 3.47, 13.61], "Se77": [13.99, 8.35, 1.85], "Se78": [1.65, 1.75, 7.85], "Se79": [4.76, 3.32, 6.27], "Se80": [12.79, 6.26, 5.09], "Se81": [-0.11, 10.19, 5.31], "Se82": [8.08, 12.23, 2.84], "Se83": [-0.36, 7.75, 11.81], "Se84": [8.41, 12.11, 6.34], "Se85": [6.96, 13.7, 10.16], "Se86": [5.28, 5.39, 10.1], "Se87": [5.67, 10.04, 10.52], "Se88": [3.81, 1.92, 10.74], "Se89": [5.26, 0.18, 3.42], "Se90": [12.69, 2.99, 6.45], "Se91": [5.81, 11.0, 5.09], "Se92": [6.39, 7.53, 13.06], "Se93": [11.46, 6.0, 9.69], "Se94": [13.58, 1.75, 12.92], "Se95": [9.81, 6.34, 2.13], "Se96": [-0.26, 11.84, 8.31], "Se97": [7.55, 0.54, 14.24], "Se98": [2.5, 9.53, 12.97], "Se99": [12.81, 0.5, 9.42], "Se100": [7.9, 6.97, 8.43]}}, "gap_in_hse06_ev": 1.64, "gap_in_r2scan_ev": 1.15, "levels": [{"charges": "+2/+1", "above_valence_edge_in_hse06_ev": 0.34, "below_conduction_edge_in_hse06_ev": 1.3, "above_valence_edge_in_r2scan_ev": 0.09}, {"charges": "+1/0", "above_valence_edge_in_hse06_ev": 0.36, "below_conduction_edge_in_hse06_ev": 1.27, "above_valence_edge_in_r2scan_ev": 0.17}, {"charges": "+2/0", "above_valence_edge_in_hse06_ev": 0.35, "below_conduction_edge_in_hse06_ev": 1.29, "above_valence_edge_in_r2scan_ev": 0.13}], "vertical_levels": [{"from_charge": "+1", "to_charge": "+2", "above_valence_edge_in_hse06_ev": -0.01, "below_conduction_edge_in_hse06_ev": 1.64, "notes_on_hse06": ["Here it lies within the valence band."]}, {"from_charge": "+1", "to_charge": "0", "above_valence_edge_in_hse06_ev": 1.3, "below_conduction_edge_in_hse06_ev": 0.34}], "u_by_charge_in_hse06_ev": {"+1": 0.03}, "states_in_hse06": [{"charge": "+2", "unpaired_electrons": 0, "carriers": "paired, and not located", "lowest_of_the_charges_tried_at_fermi_levels": "below 0.34 eV", "correction_included_in_hse06_ev": 0.42, "unpaired_electrons_tried_in_either_method": [0], "starts": {"HSE06": 2, "r²SCAN": 22}, "largest_force_ev_per_angstrom": 0.012, "relaxed_positions_of_atoms_that_moved_over_0.15_angstrom": {"As1": [10.65, 10.44, 12.83], "As4": [6.25, 7.36, 1.36], "As6": [13.9, 10.9, 1.63], "As10": [4.88, 5.86, 6.92], "As12": [3.08, 4.19, 10.35], "As13": [-0.04, 7.7, 8.15], "As19": [12.1, 13.62, -0.31], "As20": [4.5, 4.88, 3.36], "As21": [4.48, 11.58, 1.29], "As24": [9.17, 1.21, 7.58], "As25": [2.44, 12.62, 2.17], "As26": [1.94, 6.59, 4.7], "As28": [10.6, 1.88, 5.67], "As30": [13.86, 4.12, 3.66], "Ge31": [5.88, 12.63, 3.06], "Ge32": [12.92, 3.77, 0.6], "Ge33": [1.0, 11.62, 13.57], "Ge37": [2.58, 3.07, 6.12], "Ge38": [1.4, 8.41, 6.29], "Ge40": [3.43, 11.22, 5.33], "Ge43": [11.95, 7.8, 11.0], "Ge44": [3.52, 0.06, 4.18], "Ge45": [12.84, 8.37, 3.83], "Se51": [2.43, 4.58, 12.62], "Se53": [2.59, 13.28, 6.08], "Se54": [12.02, 3.05, 2.7], "Se55": [4.16, 6.2, 1.42], "Se58": [11.48, 4.76, 13.36], "Se60": [11.28, 9.8, 9.88], "Se61": [7.37, 7.97, 5.0], "Se63": [3.23, 9.65, 7.1], "Se64": [8.4, 10.81, 13.52], "Se66": [2.35, 10.51, 3.33], "Se68": [5.06, 12.61, 13.39], "Se69": [11.6, 11.41, 0.92], "Se70": [2.21, 2.07, 4.0], "Se71": [10.62, 8.06, 12.98], "Se73": [1.43, 5.09, 6.52], "Se75": [0.28, 5.36, 1.54], "Se77": [13.71, 8.46, 1.64], "Se78": [1.58, 1.92, 7.97], "Se79": [4.91, 3.47, 6.46], "Se82": [8.2, 12.39, 2.9], "Se89": [5.76, 0.66, 3.85], "Se90": [12.53, 3.01, 6.52], "Se91": [5.71, 11.14, 4.92], "Se93": [11.56, 5.94, 9.58], "Se94": [13.48, 1.9, 13.09], "Se95": [9.71, 6.62, 1.99], "Se96": [-0.21, 11.76, 8.17], "Se98": [2.5, 9.69, 13.1]}}, {"charge": "+1", "unpaired_electrons": 1, "carriers": "bound", "lowest_of_the_charges_tried_at_fermi_levels": "above 0.34 eV and below 0.36 eV", "correction_included_in_hse06_ev": 0.11, "atoms_with_most_spin": [{"atom": "As30", "spin": 0.6, "bonds": "Se at 2.39, Se at 2.39 Å"}], "other_minima": [{"uncorrected_energy_over_this_in_hse06_ev": 0.15, "unpaired_electrons": 1}], "unpaired_electrons_tried_in_either_method": [1], "starts": {"HSE06": 6, "r²SCAN": 9}, "largest_force_ev_per_angstrom": 0.014, "relaxed_positions_of_atoms_that_moved_over_0.15_angstrom": {"As1": [10.68, 10.44, 12.97], "As4": [6.19, 7.42, 1.37], "As6": [13.89, 10.88, 1.74], "As7": [11.98, 3.04, 11.49], "As9": [10.49, 14.47, 15.24], "As10": [4.77, 5.93, 6.96], "As12": [3.32, 3.99, 10.16], "As16": [7.23, 6.05, 6.5], "As19": [12.11, 13.63, -0.29], "As20": [4.42, 4.95, 3.4], "As21": [4.54, 11.59, 1.36], "As25": [2.49, 12.66, 2.21], "As26": [1.86, 6.63, 4.7], "As30": [14.49, 4.08, 3.29], "Ge31": [5.92, 12.66, 3.11], "Ge32": [13.18, 3.64, 0.43], "Ge36": [3.88, 2.6, 12.92], "Ge37": [2.51, 3.11, 6.11], "Ge38": [1.32, 8.44, 6.31], "Ge40": [3.39, 11.23, 5.35], "Ge44": [3.54, 0.09, 4.24], "Ge45": [12.71, 8.37, 3.99], "Ge48": [8.6, 13.13, 0.7], "Ge50": [9.4, 7.42, 4.31], "Se51": [2.46, 4.41, 12.36], "Se53": [2.59, 13.29, 6.13], "Se54": [12.5, 2.96, 2.58], "Se55": [4.11, 6.24, 1.43], "Se57": [10.66, 9.46, 4.35], "Se58": [11.61, 4.64, 13.32], "Se61": [7.26, 8.0, 5.06], "Se63": [3.17, 9.66, 7.12], "Se64": [8.41, 10.88, 13.57], "Se66": [2.28, 10.56, 3.37], "Se67": [6.79, 4.44, 3.48], "Se68": [5.12, 12.57, 13.42], "Se69": [11.6, 11.44, 1.03], "Se70": [2.17, 2.06, 4.0], "Se73": [1.34, 5.12, 6.5], "Se75": [0.64, 5.24, 1.05], "Se77": [13.63, 8.45, 1.81], "Se78": [1.55, 1.94, 7.96], "Se79": [4.84, 3.54, 6.48], "Se80": [12.63, 6.21, 5.0], "Se82": [8.25, 12.44, 2.96], "Se88": [4.04, 1.77, 10.72], "Se89": [5.79, 0.68, 3.92], "Se91": [5.68, 11.13, 4.93], "Se95": [9.65, 6.61, 2.11], "Se98": [2.54, 9.63, 13.18], "Se100": [7.87, 7.09, 8.55]}}, {"charge": "0", "unpaired_electrons": 0, "lowest_of_the_charges_tried_at_fermi_levels": "above 0.36 eV", "other_minima": [{"uncorrected_energy_over_this_in_hse06_ev": 0.35, "unpaired_electrons": 0}], "unpaired_electrons_tried_in_either_method": [0], "starts": {"HSE06": 2, "r²SCAN": 2}, "largest_force_ev_per_angstrom": 0.037, "relaxed_positions_of_atoms_that_moved_over_0.15_angstrom": {"Se53": [2.3, 12.91, 5.73]}}], "converged_relaxations_on_16_vcpus": {"HSE06": {"count": 10, "median_seconds": 780, "longest_seconds": 1297}, "r²SCAN": {"count": 33, "median_seconds": 85, "longest_seconds": 566}}}